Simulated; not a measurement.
{"formula": "Hf3Ti2Rh3", "space_group": "Immm", "property": "relaxed structure and formation energy", "method": {"name": "r²SCAN", "program": "dft", "known_error": "On alloys and other crystals with few anions or none in our tests, it missed measured formation enthalpies by 0.05 eV per atom and volumes by 1.5% on average. Its competing phases and elements may have used any of our builds. Put on one zero, their energies agreed within 0.13 meV per atom in nine of ten, but about one magnetic run in fifty ended in another state."}, "notes": ["A learned potential took the relaxation's first steps, and DFT finished it. No distortion of lower symmetry was looked for, except any that an order of spins or orbitals brings, so the crystal may be unstable against one.", "The values with spin–orbit coupling rest on a further run, with no atom moved and the spins started along c. All the others leave it out.", "The hull is built from a list of measured and predicted phases of these elements, in the same method. Most of those were relaxed by a learned potential and then loosely by DFT, which in a few left the potential's cell as it was.", "In our tests the cohesive energies of 22 transition metals missed by 0.4 eV per atom on average, and a compound carries its elements' errors in proportion.", "The states at the Fermi level are averaged over about 0.1 eV.", "A label such as Hf1 counts that element's sites, in the structure's order.", "The formation energy is relative to hcp Hf, ω-Ti (lower in r²SCAN than its usual form) and fcc Rh.", "r²SCAN can give a metal moments that are too large, or that the real one lacks, and can choose the wrong order."], "caution": "Some of these results are doubtful; see the notes after them.", "values": {"formation_energy_eV_per_atom": -0.698, "energy_above_hull_meV_per_atom": 28, "cohesive_energy_eV_per_atom": 6.3, "band_gap_eV": 0.0, "states_at_fermi_level_per_eV_per_atom": 0.54, "unenhanced_sommerfeld_coefficient_mJ_per_K2_per_mol_of_atoms": 1.28, "density_g_per_cm3": 11.37, "volume_Å3_per_atom": 17.16, "magnetic_order": "antiferromagnetic", "kind_of_order_is_decided_in_this_method": true, "net_moment_μB_per_formula_unit": 0.0, "formation_energy_with_spin_orbit_eV_per_atom": -0.705, "band_gap_with_spin_orbit_eV": 0.0, "states_at_fermi_level_with_spin_orbit_per_eV_per_atom": 0.54, "dimensions_of_bonding": 3, "is_polar": false, "nearest_neighbours_Å": {"Hf–Rh": 2.77, "Ti–Ti": 2.78}, "neighbours": {"Hf1": "8 Rh (4 at 2.77 and 4 at 2.80 Å) and 6 Hf (4 at 3.19 and 2 at 3.36 Å)", "Hf2": "6 Rh (4 at 2.77 and 2 at 2.85 Å), 4 Ti (2 at 2.96 and 2 at 3.12 Å) and 4 Hf (2 at 3.19 and 2 at 3.36 Å)", "Ti": "6 Ti (4 at 2.78 and 2 at 3.36 Å), 2 Rh at 2.83 Å and 4 Hf (2 at 2.96 and 2 at 3.12 Å) [2 more Rh at 3.34 Å]", "Rh1": "8 Hf (4 at 2.77 and 4 at 2.85 Å) and 4 Rh at 3.14 Å", "Rh2": "6 Hf (4 at 2.77 and 2 at 2.80 Å), 2 Ti at 2.83 Å and 2 Rh at 3.14 Å"}, "lowest_mixture_of_other_formulas": [{"formula": "Hf2Rh", "space_group": "Fd-3m", "share_of_atoms": 0.375, "formation_energy_eV_per_atom": -0.639, "structure_is_from": "the Materials Project"}, {"formula": "Ti2Rh", "space_group": "I4/mmm", "share_of_atoms": 0.375, "formation_energy_eV_per_atom": -0.667, "structure_is_from": "the Materials Project"}, {"formula": "HfRh", "space_group": "Cmcm", "share_of_atoms": 0.25, "formation_energy_eV_per_atom": -0.946, "structure_is_by_analogy": true}], "energy_above_that_mixture_meV_per_atom": 28}, "structure": {"cell": {"a": 3.362, "b": 4.41, "c": 18.516}, "sites": [["Hf", "2a", 0, 0, 0], ["Hf", "4j", 0.5, 0, 0.3754], ["Ti", "4i", 0, 0, 0.2437], ["Rh", "2c", 0.5, 0.5, 0], ["Rh", "4j", 0.5, 0, 0.1209]], "relaxed_in": "r²SCAN", "before_relaxation": {"source": "a calculated one from the Alexandria database", "space_group": "Immm", "cell": {"a": 3.331, "b": 4.479, "c": 18.552}, "sites": [["Hf", "2a", 0, 0, 0], ["Hf", "4j", 0.5, 0, 0.3749], ["Ti", "4i", 0, 0, 0.2431], ["Rh", "2c", 0.5, 0.5, 0], ["Rh", "4j", 0.5, 0, 0.1225]]}}, "notes_on_the_results": {"notes": ["Another structure of this formula, one built by analogy with a form of Hf₃Ti₂Ga₃, in space group P6_3/mcm, lies 26 meV per atom below the crystal. That structure has a formation energy of −0.724 eV per atom and 17.3 Å³ per atom, and is listed with 16 atoms in its primitive cell. On its own mesh of k-points, that structure's gap is zero in r²SCAN.", "In its magnetic order, a distortion shifts atoms by up to 0.03 Å, which is averaged out in the structure that is given."]}, "run_times": {"relaxation_and_ground_state": ["The learned potential PET-MAD, first guess at the structure, which DFT may not use (8 atoms): 12 s on 4 vCPUs (Intel Xeon).", "r²SCAN single point, 6 runs (8 atoms): from 15 s (64 k-points, spin-polarised) to 43 s (480 k-points, spin-polarised, light settings) on 4 vCPUs (Intel Xeon), summing to 2.8 min.", "r²SCAN single point, 15 runs (spin-polarised): from 14 s (16 atoms, 196 k-points, light settings) to 2.8 min (32 atoms, 120 k-points, light settings) on 16 vCPUs, summing to 12 min.", "r²SCAN relaxation, 5 runs (spin-polarised): from 20 s (8 atoms, 336 k-points, 7 steps) to 7.2 min (16 atoms, 400 k-points, 5 steps) on 16 vCPUs, summing to 10 min.", "r²SCAN single point (8 atoms, 400 k-points, spin-polarised, light settings): 6.5 min on 4 vCPUs (Intel Xeon).", "r²SCAN single point (16 atoms, 196 k-points, spin-polarised, light settings): 43 s on 16 vCPUs (AMD EPYC).", "r²SCAN single point with band energies (16 atoms, 400 k-points, bands at 254 k-points, spin-polarised): 99 s on 16 vCPUs (AMD EPYC).", "r²SCAN single point with density of states (16 atoms, 100 k-points, 800-point k-mesh for the density of states, spin-polarised): 1.7 min on 16 vCPUs (Intel Xeon).", "r²SCAN+SOC single point with density of states (16 atoms, 100 k-points, 800-point k-mesh for the density of states): 2.1 min on 16 vCPUs (AMD EPYC).", "Together these used 8.3 vCPU-hours."]}}